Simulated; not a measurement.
{"property": "core-level binding energies and their shifts (XPS)", "surface": "bare β-Si₃N₄(0001)", "species": "Ru(EtCp)2 (bis(ethylcyclopentadienyl)ruthenium), adsorbed whole. Its Ru is bonded to 1 N and 1 Si of the surface; 1 of its C is bonded to 1 N of the surface; 1 of its C is bonded to 1 Si of the surface. Within the adsorbate 3 Ru–C bonds opened.", "structure_from": "r²SCAN+rVV10 in our DFT code relaxed it, after a search with a learned potential. It's the lowest structure found in which the adsorbate stays whole, and its reactions, which may lead lower, weren't searched for. In that functional it lies at -3.57 eV from the clean slab and the free adsorbate.", "series": ["Core levels after adsorption of compounds of Ru on bare β-Si₃N₄(0001), changing the ligands", "Core levels after adsorption of Ru(EtCp)2 on β-Si₃N₄(0001), changing how the surface is ended"], "slab": "The slab was cut from the bulk crystal, with five atomic planes. Its lowest layers are held at the bulk's places, and their cut bonds are capped with H. Its top was annealed with the learned potential PET-MAD-S 1.6, and r²SCAN+rVV10 then chose among several forms. Here its cell has 45 Si, 60 N, 36 H, Ru and 14 C in all, on 1.50 nm², which makes 0.67 of the added species per nm². This is the cleaved face, whose threefold Si and twofold N atoms have states in the gap. The crystal's own narrow channels run straight through the slab, to its held back. The clean face is metastable, as a rearranged form of a slab of 123 atoms lies about 1.5 eV lower in r²SCAN+rVV10.", "definition": "A binding energy is the energy that takes one electron out of that atom's core shell, with the other electrons relaxed and the nuclei held, as in the main line of an X-ray photoelectron spectrum (XPS). It counts from the clean face's vacuum level, with the substrate's own lines held where they are on the clean face, as spectra are aligned in practice. A measured spectrum counts from the sample's Fermi level, and so lies several eV lower, so it's the distances between the lines here, the substrate's included, that compare with one. A shift is this line less the other, so that a positive one is a higher binding energy. Its initial-state part is the change in the depth of the shell's Kohn–Sham level without a hole, and its final-state part is the rest, which is negative where the hole is better screened. Satellites, multiplets and vibrations are left out.", "method": "Plane-wave PAW DFT in VASP 6.6.1, in r²SCAN, HSE06 and PBEsol, all on that one structure, with a cutoff of 450 eV, real-space projectors, Gaussian smearing of 0.05 eV, the Γ point, and the Coulomb kernel cut off across the vacuum. The PAW files are Si_GW, N_GW, H, Ru and C. Each energy is the difference of two self-consistent total energies, with and without the hole (ΔSCF). The hole is spherical and has no spin, and the rest of the core is frozen. The runs have no spin. The electron leaves the slab. Our own classical correction turns the thin slab, with a hole in every cell, into a thick solid with one hole. It treats the hole as a charge in a layered dielectric (after Komsa and Pasquarello, Phys. Rev. Lett. 110, 095505, 2013), whose permittivity is the slab's own answer to a field in r²SCAN. With a hole the bands' fillings are held, with few or no empty bands, so VASP's warnings of too few bands and of their order are expected. The energy is minimised until a step gains under 3 meV, or for at most 16 steps (twice, if those still gain over 30), in PBEsol from the ground state's orbitals, and then in each other functional from the last one's. That aims at the state which grows out of the ground state, though where the hole pulls an empty level down, electrons can drift into it. Charges are Bader's, from critic2, and count the hole's own. They're only a rough guide to a shift, since a hole makes its atom's basin swell, and the border between two atoms of one element moves easily. So a species' gain of Bader electrons overstates what the hole draws from the slab, most of all where its atom is bonded to the surface. A bond here is a distance within about 0.4 Å of the sum of two covalent radii.", "scale": "The calculation gives only differences, so each functional is made to match one measured line of each element, which no shift depends on: Ru 3d5/2 at 280 eV from the Fermi level in ruthenium (as given by the X-Ray Data Booklet), with HSE06 made to match r²SCAN on RuCp2 gas instead; C 1s at 290.84 eV in CH4 gas (as given by Wang and Chong, 2025); Si 2p3/2 at 107.1 eV in SiH4 gas (our estimate from the 107.3 eV that Ozaki et al., 2016 give for Si 2p, which we take for the doublet's centre); N 1s at 405.52 eV in NH3 gas (as given by Jana and Herbert, 2023). ", "known_errors": "Our lab check was on OH, water and small molecules on oxides, half of them on TiO₂. r²SCAN missed 14 measured shifts between two lines of one element in one sample by 0.30 eV on average, or 11% of their mean size (HSE06 by 0.31 eV and PBEsol by 0.29 eV), and by 1.1 at most, and had the right sign in 14 of the 14 of 0.2 eV or more. It missed 4 distances between lines of unlike elements by 0.34 eV on average, or 0.16% (HSE06 by 0.26 eV and PBEsol by 0.53 eV), and by 0.5 at most. That met our own marks. It had no case like this one, with such a species on this sort of substrate, so these values' errors may be larger. A transition metal's own line in a compound is less sure: r²SCAN missed 6 measured shifts of Ti, Cr, Fe and Co between gases by 0.45 eV on average, or 18% (HSE06 by 0.30 eV). The scale of Ru is set in a metallic crystal, and carries over to other materials less well. On such scales r²SCAN's binding energies of gases were off from measurements by -0.1 to +0.1 eV for Sn, -1.2 to -0.3 eV for Ti, -1.1 to -0.3 eV for Cr, +0.3 to +0.4 eV for Fe and +0.2 to +0.9 eV for Co (at most 0.3%), and no other element was tested. A distance between such a line and another element's has that error too, and shifts between like compounds should be surer. On the molecules by which we chose the PAW files, r²SCAN's shifts differed on average from those of all-electron PySCF, whose whole core relaxes, by 0.34 eV for Ru (5%; 3 molecules; 0.07 eV in the final-state part alone), 0.05 eV for C (1%; 10 molecules; 0.03 eV in the final-state part alone), 0.18 eV for Si (7%; 6 molecules; 0.11 eV in the final-state part alone) and 0.04 eV for N (1%; 8 molecules; 0.02 eV in the final-state part alone). In tests on a few insulators and semiconductors, a line moved by 0.03 eV on average and 0.16 at most with the holes twice as far apart, at the same coverage (21 holes, in PBEsol); by 0.03 eV on average and 0.10 at most with a thicker slab (9 holes, in PBEsol); by 0.01 eV on average and 0.08 at most with a finer k-mesh (15 holes, in PBEsol); by 0.03 eV on average and 0.13 at most with a cutoff of 600 eV and exact projectors (9 holes, in r²SCAN). Between our thin slabs of one compound, the distance of the substrate's own lines from each other varies by up to about 0.4 eV (0.7 in SrTiO₃). No shift of a surface species from a free molecule was checked against measurements, and such a one also has the error of the face's vacuum level. The lines are for this coverage, and include the field of the species in the other cells. In three PBEsol tests outside metals, a quarter of the coverage moved a line by 0.14 to 0.37 eV, or 14 to 27% of the species' change to the vacuum level. A line also depends on its structure: bonds 0.02 Å shorter moved one molecule's Hf 4f by 0.22 eV.", "doubts_on_the_structure": ["It counts as whole, but has 3 Ru–C bonds stretched by over 18%, and so has gone part of the way to a reaction."], "substrate": {"about": "Its own lines are of a hole on one atom near the clean slab's middle, which is only 3 Å under its outermost atoms, moved by their initial-state shifts to the mean of that element's atoms there.", "binding_energy_eV": {"Si 2p3/2": {"r²SCAN": 106.81, "HSE06": 106.81, "PBEsol": 106.73}, "N 1s": {"r²SCAN": 402.64, "HSE06": 402.66, "PBEsol": 402.81}}, "standard_deviation_of_those_atoms'_levels_in_r²SCAN_eV": {"Si": 0.15, "N": 0.25}, "electronic_permittivity_in_the_slab's_middle_in_r²SCAN": 4.3, "change_of_the_vacuum_level_from_the_clean_face's_in_r²SCAN_eV": -1.6}, "lines": [{"line": "Ru 3d5/2", "atom": "Ru1", "which_is": "Ru in Ru(EtCp)2, bonded to 7 C, and to N and Si of the surface", "atoms_like_it_with_itself": 1, "bond_lengths_ang": {"C": "2.12 to 2.45", "surface N": [2.18], "surface Si": [2.36]}, "height_over_the_clean_face's_outermost_heavy_atom_ang": 1.5, "binding_energy_eV": {"r²SCAN": 286.48, "HSE06": 286.54, "PBEsol": 286.31}, "shifts": [{"from": "free Ru(EtCp)2's Ru bonded to 10 C", "eV": {"r²SCAN": 0.99, "HSE06": 1.05, "PBEsol": 0.88}, "initial-state_part_in_r²SCAN_eV": 2.39, "final-state_part_in_r²SCAN_eV": -1.4}], "in_r²SCAN": {"bader_charge_without_and_with_the_hole_e": [0.42, 0.11], "species'_gain_of_bader_electrons_with_the_hole": 0.5, "correction_for_the_hole's_images_already_included_eV": 2.2}}, {"line": "C 1s", "atom": "C2", "which_is": "C in Ru(EtCp)2, bonded to H and 2 C, and to N of the surface", "atoms_like_it_with_itself": 1, "bond_lengths_ang": {"H": [1.1], "C": [1.56, 1.56], "surface N": [1.47]}, "height_over_the_clean_face's_outermost_heavy_atom_ang": 1.1, "binding_energy_eV": {"r²SCAN": 291.26, "HSE06": 291.35, "PBEsol": 291.32}, "shifts": [{"from": "free Ru(EtCp)2's C bonded to H, 2 C and Ru (the one at 289.88 eV in r²SCAN, 1.43, 1.43 and 2.18 Å from its heavy neighbours)", "eV": {"r²SCAN": 1.38, "HSE06": 1.39, "PBEsol": 1.32}, "initial-state_part_in_r²SCAN_eV": 2.29, "final-state_part_in_r²SCAN_eV": -0.91}], "in_r²SCAN": {"bader_charge_without_and_with_the_hole_e": [0.39, -0.65], "species'_gain_of_bader_electrons_with_the_hole": 0.67, "correction_for_the_hole's_images_already_included_eV": 2.14}}, {"line": "C 1s", "atom": "C3", "which_is": "C in Ru(EtCp)2, bonded to H and 2 C, and to Si of the surface", "atoms_like_it_with_itself": 1, "bond_lengths_ang": {"H": [1.1], "C": [1.48, 1.56], "surface Si": [1.9]}, "height_over_the_clean_face's_outermost_heavy_atom_ang": 1.2, "binding_energy_eV": {"r²SCAN": 289.53, "HSE06": 289.62, "PBEsol": 289.68}, "shifts": [{"from": "free Ru(EtCp)2's C bonded to H, 2 C and Ru (the one at 289.77 eV in r²SCAN, 1.43, 1.43 and 2.18 Å from its heavy neighbours)", "eV": {"r²SCAN": -0.24, "HSE06": -0.24, "PBEsol": -0.23}, "initial-state_part_in_r²SCAN_eV": 0.79, "final-state_part_in_r²SCAN_eV": -1.03}], "in_r²SCAN": {"bader_charge_without_and_with_the_hole_e": [-0.65, -1.35], "species'_gain_of_bader_electrons_with_the_hole": 0.34, "correction_for_the_hole's_images_already_included_eV": 2.14}}, {"line": "C 1s", "atom": "C4", "which_is": "C in Ru(EtCp)2, bonded to H, 2 C and Ru", "atoms_like_it_with_itself": 6, "bond_lengths_ang": {"H": [1.09], "C": [1.45, 1.56], "Ru": [2.17]}, "height_over_the_clean_face's_outermost_heavy_atom_ang": 2.1, "binding_energy_eV": {"r²SCAN": 290.19, "HSE06": 290.32, "PBEsol": 290.33}, "shifts": [{"from": "free Ru(EtCp)2's C bonded to H, 2 C and Ru (the mean of 6 such atoms, at 289.81 eV in r²SCAN, which lie from 289.76 to 289.87)", "eV": {"r²SCAN": 0.38, "HSE06": 0.43, "PBEsol": 0.39}, "initial-state_part_in_r²SCAN_eV": 1.75, "final-state_part_in_r²SCAN_eV": -1.37}], "in_r²SCAN": {"bader_charge_without_and_with_the_hole_e": [-0.15, -1.09], "species'_gain_of_bader_electrons_with_the_hole": 0.37, "range_of_the_like_atoms'_initial-state_shifts_from_this_one_eV": [-0.31, 0.31], "correction_for_the_hole's_images_already_included_eV": 2.22}}, {"line": "C 1s", "atom": "C5", "which_is": "C in Ru(EtCp)2, bonded to 3 C and Ru", "atoms_like_it_with_itself": 1, "bond_lengths_ang": {"C": [1.4, 1.44, 1.5], "Ru": [2.4]}, "height_over_the_clean_face's_outermost_heavy_atom_ang": 3.5, "doubt": "Its energy was slow to settle, probably as electrons drifted into a level that the hole pulls down. So every functional's value may include some or all of that transfer, and a measured line may be split, or lie higher. ", "binding_energy_eV": {"r²SCAN": 290.95, "HSE06": 291.12, "PBEsol": 291.05}, "shifts": [{"from": "free Ru(EtCp)2's C bonded to 3 C and Ru", "eV": {"r²SCAN": 0.99, "HSE06": 1.06, "PBEsol": 0.92}, "initial-state_part_in_r²SCAN_eV": 2.24, "final-state_part_in_r²SCAN_eV": -1.25}], "in_r²SCAN": {"bader_charge_without_and_with_the_hole_e": [-0.04, -1.2], "species'_gain_of_bader_electrons_with_the_hole": 0.38, "correction_for_the_hole's_images_already_included_eV": 2.3}}, {"line": "C 1s", "atom": "C6", "which_is": "C in Ru(EtCp)2, bonded to 3 C", "atoms_like_it_with_itself": 1, "bond_lengths_ang": {"C": [1.37, 1.48, 1.49]}, "height_over_the_clean_face's_outermost_heavy_atom_ang": 2.3, "doubt": "Its energy was slow to settle, probably as electrons drifted into a level that the hole pulls down. So every functional's value may include some or all of that transfer, and a measured line may be split, or lie higher. ", "binding_energy_eV": {"r²SCAN": 290.15, "HSE06": 290.38, "PBEsol": 290.24}, "shifts": [{"from": "free Ru(EtCp)2's C bonded to 3 C and Ru", "eV": {"r²SCAN": 0.2, "HSE06": 0.32, "PBEsol": 0.11}, "initial-state_part_in_r²SCAN_eV": 1.99, "final-state_part_in_r²SCAN_eV": -1.79}], "in_r²SCAN": {"bader_charge_without_and_with_the_hole_e": [-0.08, -1.16], "species'_gain_of_bader_electrons_with_the_hole": 0.4, "correction_for_the_hole's_images_already_included_eV": 2.19}}, {"line": "C 1s", "atom": "C7", "which_is": "C in Ru(EtCp)2, bonded to 2 H and 2 C", "atoms_like_it_with_itself": 1, "bond_lengths_ang": {"H": [1.09, 1.1], "C": [1.49, 1.53]}, "height_over_the_clean_face's_outermost_heavy_atom_ang": 2.9, "binding_energy_eV": {"r²SCAN": 290.77, "HSE06": 290.83, "PBEsol": 290.76}, "shifts": [{"from": "free Ru(EtCp)2's C bonded to 2 H and 2 C", "eV": {"r²SCAN": 0.33, "HSE06": 0.37, "PBEsol": 0.29}, "initial-state_part_in_r²SCAN_eV": 1.42, "final-state_part_in_r²SCAN_eV": -1.09}], "in_r²SCAN": {"bader_charge_without_and_with_the_hole_e": [0.05, -1.11], "species'_gain_of_bader_electrons_with_the_hole": 0.22, "correction_for_the_hole's_images_already_included_eV": 2.32}}, {"line": "C 1s", "atom": "C8", "which_is": "C in Ru(EtCp)2, bonded to 2 H and 2 C", "atoms_like_it_with_itself": 1, "bond_lengths_ang": {"H": [1.09, 1.09], "C": [1.5, 1.52]}, "height_over_the_clean_face's_outermost_heavy_atom_ang": 4.5, "binding_energy_eV": {"r²SCAN": 291.53, "HSE06": 291.61, "PBEsol": 291.53}, "shifts": [{"from": "free Ru(EtCp)2's C bonded to 2 H and 2 C", "eV": {"r²SCAN": 1.1, "HSE06": 1.15, "PBEsol": 1.06}, "initial-state_part_in_r²SCAN_eV": 1.99, "final-state_part_in_r²SCAN_eV": -0.89}], "in_r²SCAN": {"bader_charge_without_and_with_the_hole_e": [0.07, -1.11], "species'_gain_of_bader_electrons_with_the_hole": 0.27, "correction_for_the_hole's_images_already_included_eV": 2.53}}, {"line": "C 1s", "atom": "C9", "which_is": "C in Ru(EtCp)2, bonded to 3 H and C", "atoms_like_it_with_itself": 1, "bond_lengths_ang": {"H": [1.09, 1.09, 1.09], "C": [1.53]}, "height_over_the_clean_face's_outermost_heavy_atom_ang": 3.0, "binding_energy_eV": {"r²SCAN": 290.49, "HSE06": 290.54, "PBEsol": 290.46}, "shifts": [{"from": "free Ru(EtCp)2's C bonded to 3 H and C", "eV": {"r²SCAN": 0.2, "HSE06": 0.24, "PBEsol": 0.16}, "initial-state_part_in_r²SCAN_eV": 1.25, "final-state_part_in_r²SCAN_eV": -1.05}], "in_r²SCAN": {"bader_charge_without_and_with_the_hole_e": [0.0, -1.09], "species'_gain_of_bader_electrons_with_the_hole": 0.18, "correction_for_the_hole's_images_already_included_eV": 2.36}}, {"line": "C 1s", "atom": "C10", "which_is": "C in Ru(EtCp)2, bonded to 3 H and C", "atoms_like_it_with_itself": 1, "bond_lengths_ang": {"H": [1.09, 1.09, 1.09], "C": [1.52]}, "height_over_the_clean_face's_outermost_heavy_atom_ang": 5.8, "binding_energy_eV": {"r²SCAN": 291.51, "HSE06": 291.57, "PBEsol": 291.49}, "shifts": [{"from": "free Ru(EtCp)2's C bonded to 3 H and C", "eV": {"r²SCAN": 1.25, "HSE06": 1.3, "PBEsol": 1.21}, "initial-state_part_in_r²SCAN_eV": 1.98, "final-state_part_in_r²SCAN_eV": -0.73}], "in_r²SCAN": {"bader_charge_without_and_with_the_hole_e": [0.03, -1.08], "species'_gain_of_bader_electrons_with_the_hole": 0.26, "correction_for_the_hole's_images_already_included_eV": 2.7}}, {"line": "Si 2p3/2", "atom": "Si11", "which_is": "surface Si bonded to 3 N, and to C of the species", "atoms_like_it_with_itself": 1, "bond_lengths_ang": {"N": [1.64, 1.75, 1.85], "species C": [1.9]}, "height_over_the_clean_face's_outermost_heavy_atom_ang": -0.2, "binding_energy_eV": {"r²SCAN": 106.05, "HSE06": 106.09, "PBEsol": 106.03}, "shifts": [{"from": "the substrate's own line", "eV": {"r²SCAN": -0.76, "HSE06": -0.73, "PBEsol": -0.7}, "initial-state_part_in_r²SCAN_eV": -0.58, "final-state_part_in_r²SCAN_eV": -0.18}], "in_r²SCAN": {"bader_charge_without_and_with_the_hole_e": [2.98, 2.63], "correction_for_the_hole's_images_already_included_eV": 2.02}}, {"line": "N 1s", "atom": "N12", "which_is": "surface N bonded to 2 Si, and to Ru of the species", "atoms_like_it_with_itself": 1, "bond_lengths_ang": {"Si": [1.63, 1.75], "species Ru": [2.18]}, "height_over_the_clean_face's_outermost_heavy_atom_ang": -0.2, "binding_energy_eV": {"r²SCAN": 402.61, "HSE06": 402.71, "PBEsol": 402.82}, "shifts": [{"from": "the substrate's own line", "eV": {"r²SCAN": -0.02, "HSE06": 0.05, "PBEsol": 0.01}, "initial-state_part_in_r²SCAN_eV": 0.51, "final-state_part_in_r²SCAN_eV": -0.53}], "in_r²SCAN": {"bader_charge_without_and_with_the_hole_e": [-2.06, -1.62], "correction_for_the_hole's_images_already_included_eV": 2.03}}, {"line": "Si 2p3/2", "atom": "Si13", "which_is": "surface Si bonded to 3 N, and to Ru of the species", "atoms_like_it_with_itself": 1, "bond_lengths_ang": {"N": [1.73, 1.75, 1.85], "species Ru": [2.36]}, "height_over_the_clean_face's_outermost_heavy_atom_ang": -0.2, "binding_energy_eV": {"r²SCAN": 106.3, "HSE06": 106.38, "PBEsol": 106.3}, "shifts": [{"from": "the substrate's own line", "eV": {"r²SCAN": -0.51, "HSE06": -0.43, "PBEsol": -0.43}, "initial-state_part_in_r²SCAN_eV": -0.06, "final-state_part_in_r²SCAN_eV": -0.45}], "in_r²SCAN": {"bader_charge_without_and_with_the_hole_e": [2.5, 2.11], "correction_for_the_hole's_images_already_included_eV": 2.08}}, {"line": "N 1s", "atom": "N14", "which_is": "surface N bonded to 2 Si, and to C of the species", "atoms_like_it_with_itself": 1, "bond_lengths_ang": {"Si": [1.73, 1.73], "species C": [1.47]}, "height_over_the_clean_face's_outermost_heavy_atom_ang": -0.3, "binding_energy_eV": {"r²SCAN": 402.85, "HSE06": 402.9, "PBEsol": 403.03}, "shifts": [{"from": "the substrate's own line", "eV": {"r²SCAN": 0.21, "HSE06": 0.24, "PBEsol": 0.22}, "initial-state_part_in_r²SCAN_eV": 0.18, "final-state_part_in_r²SCAN_eV": 0.03}], "in_r²SCAN": {"bader_charge_without_and_with_the_hole_e": [-1.91, -1.53], "correction_for_the_hole's_images_already_included_eV": 2.05}}], "agreement_of_the_functionals": {"shifts_whose_sign_they_agree_on": 13, "shifts_whose_sign_they_disagree_on": 0, "other_shifts_within_0.1_eV_of_zero_in_one_or_more": 1, "their_mean_span": "0.09 eV, or 14% of the shifts' mean size"}, "clean_face's_top_atoms'_binding_energies_in_r²SCAN_eV": ["N bonded to 3 Si, 0.0 Å deep: 404.16", "Si bonded to 3 N, 0.5 Å deep: 107.24", "N bonded to 2 Si, 0.2 Å deep: 401.74", "Si bonded to 4 N, 1.6 Å deep: 106.64", "N bonded to 3 Si, 1.7 Å deep: 402.12", "N bonded to 3 Si, 1.7 Å deep: 402.98"], "structure": {"about": "In Å, with z along the outward normal. The atoms with lines are numbered, and the rest of the species and the slab's nearest atoms follow.", "cell_ang": [[13.158, 0.0, 0.0], [-6.579, 11.395, 0.0], [0.0, 0.0, 24.0]], "atoms": ["Ru1 0.00 0.00 0.00", "C2 2.89 1.44 -0.47", "C3 2.55 2.95 -0.30", "C4 1.97 0.70 0.56", "C5 -1.27 -0.33 2.01", "C6 1.52 3.00 0.75", "C7 1.01 4.28 1.33", "C8 -1.79 0.67 3.00", "C9 -0.51 4.33 1.51", "C10 -1.02 0.72 4.31", "Si11 1.95 3.98 -1.77", "N12 -1.17 0.58 -1.75", "Si13 1.59 -0.45 -1.69", "N14 2.67 0.89 -1.81", "C 1.21 1.75 1.22", "H 0.64 1.61 2.13", "H 1.50 4.40 2.31", "H 1.33 5.12 0.71", "H -0.99 4.26 0.54", "H -0.80 5.27 1.97", "H -0.86 3.52 2.15", "H 3.45 3.49 0.05", "H 3.94 1.29 -0.18", "H 2.48 -0.03 1.18", "C 0.01 -0.97 2.00", "C -1.97 -0.81 0.89", "C -1.16 -1.79 0.20", "C 0.07 -1.91 0.93", "H 0.79 -0.81 2.73", "H -1.81 1.66 2.53", "H -2.84 0.42 3.19", "H 0.01 1.04 4.16", "H -1.00 -0.26 4.79", "H -1.49 1.42 5.00", "H -2.96 -0.50 0.59", "H -1.47 -2.37 -0.64", "H 0.85 -2.62 0.72", "Si -2.06 1.94 -1.99", "N 0.32 4.17 -1.78", "Si 3.27 1.70 -3.22", "Si -0.87 -0.35 -3.19", "N 0.83 -0.59 -3.26", "N 2.60 3.29 -3.25", "N 2.73 -1.90 -1.52", "N 2.76 5.64 -1.55", "N 0.34 -3.42 -1.77", "N -1.60 -1.92 -3.15", "N 2.75 8.48 -1.76", "N 5.27 4.30 -1.75", "Si -0.59 -3.34 -3.16", "N 4.98 1.87 -3.16", "N -1.68 2.93 -3.28", "N 2.77 0.87 -4.68", "N -3.74 1.87 -1.53", "Si -0.56 4.31 -3.17", "Si 2.08 4.08 -4.69", "N -1.36 0.50 -4.67", "Si 1.93 -3.34 -2.01", "Si 4.41 5.63 -2.02", "Si 1.76 -0.53 -4.69", "Si 1.98 7.09 -2.02"]}, "run_times": ["the ground state of a slab in VASP, in PBEsol and then r²SCAN and then HSE06, with its answer to a field (156 atoms): 1,553 s on 16 vCPUs (Intel Xeon).", "a core hole of a slab in VASP, in PBEsol and then r²SCAN and then HSE06, 14 runs (156 atoms): 857 to 1,408 s each on 16 vCPUs (AMD EPYC, Intel Xeon)."]}